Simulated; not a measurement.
{"formula": "Sc6RuRh5", "space_group": "Cmmm", "property": "orbital make-up of the electronic states", "method": {"name": "r²SCAN, with Löwdin's projections of the states", "program": "our DFT code", "known_error": "In our tests on 61 crystals, our DFT code and VASP agreed within 0.05 eV on a centre and 1 point on a share nine times in ten, but another choice of orbitals often changes a share by 10 to 60% of itself, and typically moves a centre by 0.1 eV, or by 0.3 for an early metal's d and 0.7 for a metal's p."}, "notes": ["Our DFT code projects the states on free atoms' orbitals, made orthogonal by Löwdin's method, and our own script averages over energy, so counts and shares are approximate.", "A shell's centre is the mean energy of the middle 80% of its filled states, over all its element's atoms, and its marks are the means around their 10% and 90% points. Its count includes its share of the bonds, so a formally empty shell has one too.", "Energies are from the Fermi level, and states are counted down to −12 eV, or −17 for Sc 3d. A shell may have gaps between its marks, so its centre is a mean and needn't be a level. Weight in a distant band can pull a mark far out, and the centre too.", "Densities of states are of both spins, and are converged to about 5%, except beside narrow peaks and in dips. Those at the Fermi level are averaged over about 0.1 eV, so beside a steep edge they take in its tail.", "The rest of the states lies in shells that aren't named, such as most elements' outer s, or in no orbital, as between the atoms. Most metals' empty p shells aren't projected on, so their neighbours' counts and shares take in part of that weight.", "The d shell of Sc is wide enough to take in part of the neighbours' states, so its weight in the filled states and at the Fermi level can be too high."], "structure": {"cell": {"a": 4.531, "b": 13.587, "c": 6.419}, "sites": [["Sc", "4k", 0, 0, 0.2474], ["Sc", "8n", 0, 0.3346, 0.2485], ["Ru", "2b", 0.5, 0, 0], ["Rh", "2c", 0.5, 0, 0.5], ["Rh", "4i", 0, 0.1672, 0], ["Rh", "4j", 0, 0.1672, 0.5]], "relaxed_in": "r²SCAN", "starting_structure": "a calculated one from the Alexandria database"}, "values": {"filled_shells": {"Sc 3d": {"electrons_per_atom": 1.8, "centre_eV": -2.44, "lower_mark_eV": -4.0, "upper_mark_eV": -0.6}, "Ru 4d": {"electrons_per_atom": 7.6, "centre_eV": -2.0, "lower_mark_eV": -3.5, "upper_mark_eV": -1.1}, "Rh 4d": {"electrons_per_atom": 8.4, "centre_eV": -2.75, "lower_mark_eV": -3.9, "upper_mark_eV": -1.5}}, "states_at_the_fermi_level_per_eV_per_atom": 0.24, "mean_states_per_eV_per_atom_in_ranges_from_the_fermi_level": {"−1.5 to 0 eV": 0.64, "−0.3 to 0 eV": 0.29, "0 to 0.3 eV": 0.23, "0 to 1.5 eV": 0.56}, "shares_at_the_fermi_level_percent": {"Sc 3d": 38, "Rh 4d": 23, "Ru 4d": 5, "the rest": 34}, "states_at_the_fermi_level_per_eV_per_atom_of_its_element": {"Sc 3d": 0.18, "Ru 4d": 0.14, "Rh 4d": 0.13}}, "ground_state": {"method": "r²SCAN", "program": "our DFT code", "energy_above_hull_meV_per_atom": 0, "magnetic_order": "none"}, "notes_on_the_results": {"notes": ["Within 1.5 eV of the Fermi level the density of states, per eV and atom and averaged over about 0.1 eV, is highest (1.47) at −1.40 eV. Within 1.5 eV of the Fermi level it is lowest (0.21) at +0.25 eV."]}, "run_times": {"this_property": ["Our DFT code, r²SCAN single point with density of states (12 atoms, 384 k-points, 2,250-point k-mesh for the density of states): 47 s on 16 vCPUs (AMD EPYC)."]}}